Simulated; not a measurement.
{"formula": "Mg2Al3VS8", "space_group": "R-3m", "property": "refractive index and optical absorption", "method": {"name": "r²SCAN by independent particles, moved to HSE06's gap, without excitons, local fields, phonons or spin–orbit coupling", "program": "dft", "known_error": "We have no test on magnets, and in our tests on 54 other crystals with direct gaps over 1.2 eV, it missed the refractive index measured below the gap by 3% on average."}, "notes": ["HSE06 can open a false gap in a magnetic chalcogenide, pnictide or intermetallic compound of V, Cr, Fe, Co or Ni that is really a metal, or make a real gap far too wide: in one of our tests three times the measured one.", "The onsets share the error of HSE06's gap. In our tests on 44 magnetic insulators of 3d metals, HSE06 missed the measured gap, mostly an edge of absorption, by 0.7 eV on average, and was usually too wide.", "The remaining notes are on the crystal's structure and ground state.", "r²SCAN can choose the wrong magnetic order, or give one to a crystal that really has none."], "caution": "Some of these results are doubtful; see the notes after them.", "values": {"refractive_index_at_long_wavelengths": 2.26, "electronic_permittivity": 5.11, "refractive_index_at_589_nm": 2.36, "refractive_index_at_589_nm_by_polarisation": {"across c": 2.33, "along c": 2.41}, "birefringence_at_long_wavelengths": 0.079, "birefringence_at_589_nm": 0.114, "abbe_number": null, "onset_of_direct_absorption_at_1_per_μm_eV": 2.47, "onset_above_band_gap_eV": 0.08, "onset_of_direct_absorption_at_10_per_μm_eV": 4.54, "direct_absorption_at_589_nm_per_μm": 0, "efficiency_of_an_ideal_solar_cell_0.5_μm_thick_by_direct_absorption_percent": 9.2}, "structure": {"cell": {"a": 7.201, "c": 17.758}, "sites": [["Mg", "6c", 0, 0, 0.3744], ["Al", "9d", 0.5, 0, 0.5], ["V", "3a", 0, 0, 0], ["S", "6c", 0, 0, 0.2379], ["S", "18h", 0.1517, 0.8483, 0.0884]], "relaxed_in": "r²SCAN", "starting_structure": "a calculated one from the Materials Project"}, "ground_state": {"method": "r²SCAN", "program": "dft", "energy_above_hull_meV_per_atom": 33, "magnetic_order": "antiferromagnetic"}, "notes_on_the_results": {"notes": ["Every transition is moved up by 1.61 eV, which makes the least direct gap 2.38 eV, as in HSE06. That is also its band gap.", "The transition across r²SCAN's least direct gap is forbidden or nearly so: its Kane energy 2|p|²/m is under 0.01 eV. No transition at that point up to 3.0 eV higher has a mean Kane energy of 1 eV.", "Some polarisation reaches 1 per μm at 2.45 eV, but from 2.73 to 2.92 eV none does, and only at 3.20 eV do they all. By axis, it is first reached at 2.47 eV across c and 2.46 eV along c. In between, the strongest absorption falls back to 0.00 per μm, at 2.83 eV.", "Up to 9 eV, the mean ε₂, smoothed, has peaks of 0.27 at 2.6 eV, 0.68 at 3.2 eV and 9.6 at 8.2 eV.", "The mean index rises by 0.0764 from 656 to 486 nm, for an Abbe number of 17.8, which doesn't count, since the crystal absorbs at or near those wavelengths.", "Sunlight (AM1.5G) offers 7.7 mA/cm² above the band gap of 2.38 eV, of which a film 500 nm thick on a mirror, with no reflection at its front, absorbs 4.8. With only the radiative loss of a perfect absorber with that gap, a film's efficiency would be 9.2%. That is as uncertain as the absorption near the edge.", "The shift exceeds the gap that it corrects, so the strength of the absorption near the edge is uncertain. Where that absorption is strong, the index is uncertain too, even at long wavelengths. In a magnet one shift for all transitions is crude, and those within an ion's own shell, which colour many such crystals, are missing. Its magnetic order, with its orbitals, has less symmetry than the given structure, and so adds to any difference between polarisations. Domains, or warmth, would average that part out.", "The order of its spins splits polarisations that the given structure makes alike, so the spread of the onsets is unsure, and the birefringence may owe something to that order.", "A weaker band lies below the main absorption, and the onset at 1 per μm may be either's.", "The remaining notes are on the crystal's structure and ground state.", "In its magnetic order, a distortion strains the crystal by up to 0.5% and shifts atoms by up to 0.02 Å, which is averaged out in the structure that is given.", "Without a U, the gap in r²SCAN of a compound with moments on an open d shell can be several times too narrow."]}, "run_times": {"this_property": ["HSE06 single point with band energies (28 atoms, 18 k-points, bands at 7 k-points, spin-polarised): 2.8 min on 16 vCPUs (AMD EPYC).", "r²SCAN single point with independent-particle optics, 2 runs (28 atoms, 72 k-points, spin-polarised): 84 s (1 k-point for the optics, 49 empty bands) and 19 min (114 empty bands) on 16 vCPUs (AMD EPYC).", "Together these used 6.1 vCPU-hours."]}}